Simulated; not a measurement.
{"formula": "LiCuMgF6", "space_group": "P4_2nm", "property": "relaxed structure and formation energy", "method": {"name": "r²SCAN", "program": "dft", "known_error": "On oxides and halides in our tests, it missed measured formation enthalpies by 0.07 eV per atom and volumes by 1% on average. Its competing phases and elements may have used any of our builds. Put on one zero, their energies agreed within 0.13 meV per atom in nine of ten, but about one magnetic run in fifty ended in another state."}, "notes": ["A learned potential took the relaxation's first steps, and DFT finished it. No distortion of lower symmetry was looked for, except any that an order of spins or orbitals brings, so the crystal may be unstable against one.", "The hull is built from a list of measured and predicted phases of these elements, in the same method. Most of those were relaxed by a learned potential and then loosely by DFT, which in a few left the potential's cell as it was.", "In our tests the cohesive energies of 22 transition metals missed by 0.4 eV per atom on average, and a compound carries its elements' errors in proportion.", "A label such as F1 counts that element's sites, in the structure's order.", "The formation energy is relative to bcc Li, fcc Cu, hcp Mg and F₂ molecules.", "Our list of phases has no other structure of this formula, so none was compared.", "Its gap is called direct or indirect in the zone of the magnetic cell, which is twice as large as the crystal's primitive cell and folds its bands.", "r²SCAN can choose the wrong magnetic order, or give one to a crystal that really has none."], "caution": "Some of these results are doubtful; see the notes after them.", "structure": {"cell": {"a": 4.578, "c": 8.925}, "sites": [["Li", "2a", 0, 0, 0], ["Cu", "2a", 0, 0, 0.3324], ["Mg", "2a", 0, 0, 0.6686], ["F", "4c", 0.1915, 0.1915, 0.4931], ["F", "4c", 0.1945, 0.1945, 0.1741], ["F", "4c", 0.2079, 0.2079, 0.8314]], "relaxed_in": "r²SCAN", "before_relaxation": {"source": "a calculated one from the Alexandria database", "space_group": "P4_2nm", "cell": {"a": 4.651, "c": 9.12}, "sites": [["Li", "2a", 0, 0, 0], ["Cu", "2a", 0, 0, 0.3316], ["Mg", "2a", 0, 0, 0.6677], ["F", "4c", 0.1908, 0.1908, 0.4937], ["F", "4c", 0.195, 0.195, 0.1728], ["F", "4c", 0.2069, 0.2069, 0.8302]]}}, "values": {"formation_energy_eV_per_atom": -2.747, "energy_above_hull_meV_per_atom": 0, "cohesive_energy_eV_per_atom": 4.13, "band_gap_eV": 2.27, "gap_is_direct": true, "least_direct_gap_eV": 2.27, "density_g_per_cm3": 3.71, "volume_Å3_per_atom": 10.39, "magnetic_order": "antiferromagnetic", "kind_of_order_is_decided_in_this_method": true, "net_moment_μB_per_formula_unit": 0.0, "dimensions_of_bonding": 3, "is_polar": true, "nearest_neighbours_Å": {"Cu–F": 1.89, "Mg–F": 1.98, "Li–F": 2.0}, "neighbours": {"Li": "6 F (4 at 2.00 and 2 at 2.02 Å) [LiF₆ octahedron, angles 78 to 99°]", "Cu": "6 F (4 at 1.89 and 2 at 1.90 Å) [CuF₆ octahedron, angles 82 to 97°]", "Mg": "6 F (4 at 1.98 and 2 at 2.00 Å) [MgF₆ octahedron, angles 77 to 99°]", "F1": "1 Cu at 1.90 Å, 1 Li at 2.00 Å and 1 Mg at 2.00 Å", "F2": "1 Cu at 1.89 Å, 1 Mg at 1.98 Å and 1 Li at 2.00 Å", "F3": "1 Cu at 1.89 Å, 1 Mg at 1.98 Å and 1 Li at 2.02 Å"}, "shortest_distances_of_other_pairs_Å": {"Li–Mg": 2.96, "Li–Cu": 2.97, "Cu–Mg": 3.0}, "lowest_mixture_of_other_formulas": [{"formula": "LiCuF4", "space_group": "P2_1/c", "share_of_atoms": 0.667, "formation_energy_eV_per_atom": -2.191, "structure_is_from": "the Materials Project"}, {"formula": "MgF2", "space_group": "P4_2/mnm", "share_of_atoms": 0.333, "formation_energy_eV_per_atom": -3.835, "structure_is_from": "the Materials Project"}], "energy_above_that_mixture_meV_per_atom": -8}, "notes_on_the_results": {"notes": ["Through its 6 F, Li shares edges with 1 Cu and 1 Mg, and corners with 4 Cu and 4 Mg. Through its 6 F, Cu shares edges with 1 Li and 1 Mg, and corners with 4 Li and 4 Mg. Through its 6 F, Mg shares edges with 1 Li and 1 Cu, and corners with 4 Li and 4 Cu.", "Without a U, the gap in r²SCAN of a compound with moments on an open d shell can be several times too narrow."]}, "run_times": {"relaxation_and_ground_state": ["The learned potential PET-MAD, first guess at the structure, which DFT may not use (18 atoms): 15 s on 4 vCPUs (AMD EPYC).", "r²SCAN single point, 12 runs: from 11 s (18 atoms, 36 k-points, light settings) to 42 s (18 atoms, 192 k-points, spin-polarised) on 4 vCPUs (Intel Xeon), summing to 4.9 min.", "r²SCAN single point, 3 runs (36 atoms, spin-polarised): from 14 s (32 k-points, light settings) to 45 s (96 k-points) on 16 vCPUs, summing to 78 s.", "r²SCAN relaxation (18 atoms, 75 k-points, spin-polarised, 5 steps): 16 s on 16 vCPUs (Intel Xeon).", "r²SCAN single point with band energies, 2 runs (36 atoms, 96 k-points, spin-polarised): 51 s (bands at 61 k-points) and 1.9 min (bands at 71 k-points) on 16 vCPUs.", "Together these used 90 vCPU-minutes."]}}